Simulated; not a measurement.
{"formula": "Cr5Ir", "space_group": "P4/mmm", "property": "plasma frequency and Fermi velocity", "method": {"name": "r²SCAN", "program": "The DFT code and BoltzTraP2 26.3.1", "known_error": "In our tests on 28 metals, its plasma frequencies missed the measured ones by 13% in the median and were mostly too high, most of all in the magnets Fe and FeSn, at 1.7 and 2.6 times the measured."}, "notes": ["BoltzTraP2 interpolated the bands from 234 irreducible k-points. The sums over the Fermi surface are at 300 K, without spin–orbit coupling. The plasma frequency is Drude's, unscreened. All electrons are taken to have one mean free path λ, which isn't calculated. Correlations that make electrons heavier are left out.", "These are the figures of the magnetic order that is given, and can change much with that order.", "The remaining notes are on the crystal's structure and ground state.", "r²SCAN puts the magnetic metals Cr, Fe and Co too low in energy beside many of their compounds, so one that has been made can seem unstable, most of all where that element is among its competing phases.", "r²SCAN can give a metal moments that are too large, or that the real one lacks, and can choose the wrong order.", "r²SCAN's large moments on Cr made several metals' volumes over 5% too large in our tests."], "values": {"plasma_frequency_eV": 2.58, "rms_fermi_velocity_1e5_m_per_s": 2.11, "resistivity_times_mean_free_path_1e-16_ohm_m2": 18.3, "lowest_plasma_frequency_eV": 2.13, "highest_plasma_frequency_eV": 2.77, "resistivity_times_mean_free_path_along_best_axis_1e-16_ohm_m2": 15.6, "resistivity_times_mean_free_path_along_worst_axis_1e-16_ohm_m2": 28.0, "spin_polarisation_of_current_percent": 43}, "structure": {"cell": {"a": 2.956, "c": 9.037}, "sites": [["Cr", "1a", 0, 0, 0], ["Cr", "2g", 0, 0, 0.3209], ["Cr", "2h", 0.5, 0.5, 0.164], ["Ir", "1d", 0.5, 0.5, 0.5]], "relaxed_in": "r²SCAN", "starting_structure": "a calculated one from the Alexandria database"}, "ground_state": {"method": "r²SCAN", "program": "dft", "energy_above_hull_meV_per_atom": 100, "magnetic_order": "ferrimagnetic"}, "notes_on_the_results": {"notes": ["The plasma frequency is 2.77 eV in the ab plane and 2.13 along c, with a root mean square of 2.58.", "The resistivity times λ is 15.6 × 10⁻¹⁶ Ω m² in the ab plane and 28.0 along c, with a harmonic mean of 18.3.", "The mean plasma frequency is 2.18 eV for the majority spin and 1.38 eV for the minority spin, which add in squares. In these sums the two spins have 0.70 and 0.05 states per eV and atom, with root-mean-square velocities of 1.84 and 4.40 × 10⁵ m/s. With one relaxation time, the current's spin polarisation is 43%, in favour of the majority spin."]}, "run_times": {"this_property": ["r²SCAN single point with band energies (6 atoms, 1,152 k-points, bands at 105 k-points, spin-polarised): 34 s on 4 vCPUs (Intel Xeon).", "r²SCAN single point with band energies, 2 runs (6 atoms, 1,152 k-points, spin-polarised): 20 s (bands at 320 k-points) and 24 s (bands at 234 k-points) on 16 vCPUs (Intel Xeon).", "BoltzTraP2, band interpolation and Boltzmann transport, 2 runs (6 atoms): 19 s (13 bands, 105 irreducible k-points) and 25 s (15 bands, 234 irreducible k-points) on 4 vCPUs (Intel Xeon).", "Together these used 17 vCPU-minutes."]}}